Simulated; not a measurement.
{"material": "amorphous Ge₄₂S₅₈", "family": "infrared chalcogenide glasses", "design": {"base": "S", "second": "Ge", "second_percent": 42, "third": null, "third_percent": 0, "fourth": null, "fourth_percent": 0}, "nominal_atomic_percent": {"Ge": 42.0, "S": 58.0}, "method": "One cell of this glass, which learned potentials quenched from the melt and DFT then relaxed. One cell's values scatter about the glass's. The melts were cooled under a load, which was chosen to bring six trial glasses near their measured densities. So fast a quench leaves more disorder than a real glass has, and the composition may really crystallise or unmix. VASP then calculated the cells in r²SCAN+rVV10 at one k-point, without spin. A cell counts as relaxed if no force is over 0.15 eV/Å. A learned potential proposes how the ions follow a strain or a field, and directions in which it slides are pinned. That can leave one cell's modulus a fifth too high. The moduli are Voigt's averages, an upper bound. Neighbours are counted within 0.4 Å of the sum of their covalent radii but not across four-membered rings, and their means are over the atoms. The mean bond length averages each kind of bond's median. The formation energy is from the elements' crystals and molecules, whose runs had their own cutoff and k-meshes, with no correction. The electrons' responses are plain r²SCAN's. The spectrum is of independent electrons on a finer mesh, with the empty bands raised by HSE06's shift. Tauc's line is fitted where α is 100,000 to 400,000 per cm. The index is at 1550 nm, from that spectrum alone. The index leaves out the defects' absorption, below the Tauc gap or under 0.25 eV in r²SCAN. A nearly gapless cell's index can be a fifth from the others'.", "check_against_measurements": {"summary": "Against measurements on chalcogenide films and glasses, this method's mean error, and its root-mean-square error in a change, were: density 3% low and 4% (32 cases, and 1 with no value); Young's modulus 14% low and 20% (32 cases); index 7% high and 11% (18 cases); dielectric constant κ 4% high and 24% (8 cases, and 2 with no value); Tauc gap 22% low and 29% (27 cases). Over amorphous materials of all sorts, they were 1% high and 2% for 50 bond lengths, and 1% high and 13% for 53 coordination numbers. Between like materials the Tauc gap did no better than predicting no change. There were too few cases to judge dielectric constant κ. No formation energy or thermal conductivity was compared.", "properties": {"density": {"bar": "met", "least_change_taken_as_resolved": "10%"}, "Young's modulus": {"bar": "missed, with an error in a change of 20%, against a bar of 13% and 44% for predicting no change", "least_change_taken_as_resolved": "22%"}, "refractive index": {"bar": "missed, with an error in a change of 11%, against a bar of 3.5% and 22% for predicting no change", "least_change_taken_as_resolved": "13%"}, "mean bond length": {"bar": "missed, with an error in a change of 2.7% among films, against a bar of 2% and 22% for predicting no change", "least_change_taken_as_resolved": "4%"}, "mean coordination number": {"bar": "missed, with an error in a change of 13% (15% among films), against a bar of 10% and 69% for predicting no change", "least_change_taken_as_resolved": "17%"}}, "failed": {"Tauc gap, between like materials": "an error in a change of 29%, against a bar of 9% and 24% for predicting no change"}}, "atoms_in_the_cell": {"Ge": 42, "S": 58}, "density_g_per_cm3": 3.22, "youngs_modulus_gpa": 22.57, "mean_coordination": 2.84, "mean_bond_length_angstrom": 2.287, "formation_energy_ev_per_atom": -0.231, "static_dielectric_constant": 11.965, "refractive_index": 2.507, "tauc_gap_ev": 1.669, "bulk_modulus_gpa": 18.333, "shear_modulus_gpa": 8.715, "electronic_dielectric_constant": 6.23, "hse06_gap_between_levels_at_gamma_ev": 1.537, "failures": [], "structure_from_the_learned_potential": {"cubic_cell_side_angstrom": 13.565, "positions_angstrom": {"Ge": [[4.235, 6.476, 2.069], [5.448, 12.868, 9.618], [3.393, 4.138, 9.546], [3.106, 11.934, 0.517], [4.399, 10.06, 10.081], [7.603, 12.926, 4.144], [5.753, 7.037, 10.906], [0.717, 6.106, 6.529], [1.627, 1.812, 12.933], [9.632, 4.302, 1.574], [4.858, 7.546, 4.241], [3.947, 4.323, 5.971], [9.12, 13.331, 9.893], [2.572, 1.363, 4.676], [2.177, 7.411, 12.056], [11.242, 2.503, 7.333], [11.755, 8.085, 7.976], [9.484, 1.695, 12.924], [1.367, 11.623, 12.13], [8.339, 9.404, 4.346], [1.546, 0.233, 8.048], [6.325, 10.487, 1.834], [12.197, 12.611, 8.537], [12.091, 3.697, 12.773], [9.338, 9.018, 8.307], [10.928, 7.362, 3.007], [7.824, 13.375, 1.692], [4.093, 7.953, 0.104], [0.713, 6.614, 2.362], [1.36, 9.033, 8.237], [6.655, 2.937, 8.7], [7.661, 13.198, 7.021], [0.162, 6.423, 10.097], [6.602, 4.598, 3.539], [4.622, 0.402, 0.116], [8.976, 6.382, 9.692], [0.603, 0.1, 2.326], [13.247, 9.031, 1.149], [12.463, 13.331, 5.229], [4.871, 10.014, 5.307], [10.647, 4.526, 9.771], [4.558, 0.92, 11.253]], "S": [[5.219, 3.127, 4.558], [12.835, 1.204, 8.571], [6.157, 8.108, 12.796], [7.542, 11.879, 9.206], [8.381, 6.993, 7.669], [11.371, 9.39, 2.26], [10.905, 12.096, 10.303], [7.188, 5.419, 10.691], [13.143, 10.483, 13.112], [4.128, 11.525, 8.386], [5.067, 4.713, 7.923], [5.837, 5.015, 1.5], [3.858, 5.872, 11.32], [13.24, 6.917, 0.418], [7.018, 9.729, 6.106], [1.35, 8.746, 2.649], [12.124, 5.784, 8.299], [0.167, 0.263, 0.102], [11.342, 1.861, 11.735], [9.283, 1.142, 8.145], [2.362, 5.164, 2.192], [8.007, 0.679, 11.574], [1.954, 6.6, 8.494], [9.613, 6.509, 1.404], [1.101, 13.222, 5.781], [6.654, 6.326, 4.911], [3.205, 6.387, 5.468], [5.757, 0.906, 7.698], [9.826, 7.81, 4.895], [13.394, 8.406, 6.38], [7.475, 11.572, 0.345], [9.438, 8.377, 10.556], [5.297, 11.34, 11.568], [5.525, 8.386, 9.147], [0.616, 11.789, 8.928], [11.31, 5.496, 11.789], [12.389, 12.557, 3.137], [8.617, 3.554, 3.448], [5.63, 11.719, 3.572], [9.9, 0.46, 1.121], [11.736, 3.531, 1.418], [7.232, 8.606, 2.513], [8.528, 3.667, 13.306], [9.272, 11.338, 3.846], [0.738, 3.791, 12.464], [0.848, 2.065, 3.251], [2.315, 0.973, 10.954], [11.333, 11.925, 6.604], [6.378, 1.405, 1.034], [5.277, 2.971, 10.73], [2.408, 9.475, 10.9], [4.168, 9.969, 1.291], [11.42, 1.704, 5.195], [13.082, 8.736, 9.765], [12.606, 6.045, 3.769], [2.354, 12.327, 2.635], [3.317, 2.156, 0.715], [2.161, 3.096, 6.344]]}}, "structure_relaxed_by_dft": {"cubic_cell_side_angstrom": 13.63, "positions_angstrom": {"Ge": [[4.238, 6.546, 2.101], [5.457, 12.875, 9.761], [3.4, 4.146, 9.597], [3.148, 11.985, 0.534], [4.374, 10.07, 10.136], [7.737, 13.039, 4.168], [5.742, 7.054, 11.004], [0.69, 6.106, 6.524], [1.623, 1.813, 13.015], [9.652, 4.331, 1.561], [4.919, 7.59, 4.254], [3.961, 4.41, 6.001], [9.157, 13.41, 9.91], [2.6, 1.405, 4.686], [2.134, 7.423, 12.139], [11.381, 2.548, 7.308], [11.806, 8.098, 7.933], [9.535, 1.696, 12.986], [1.468, 11.626, 12.162], [8.369, 9.447, 4.409], [1.588, 0.212, 8.095], [6.358, 10.575, 1.907], [12.28, 12.703, 8.563], [12.125, 3.715, 12.846], [9.379, 9.131, 8.32], [10.957, 7.422, 2.985], [7.872, 13.447, 1.706], [4.059, 8.027, 0.124], [0.693, 6.614, 2.376], [1.386, 8.984, 8.221], [6.684, 2.931, 8.72], [7.632, 13.223, 7.068], [0.1, 6.389, 10.102], [6.628, 4.658, 3.531], [4.662, 0.402, 0.117], [9.045, 6.504, 9.771], [0.638, 0.109, 2.319], [13.318, 9.023, 1.091], [12.582, 13.382, 5.239], [4.899, 10.042, 5.338], [10.56, 4.543, 9.845], [4.564, 0.958, 11.316]], "S": [[5.233, 3.204, 4.583], [12.95, 1.229, 8.613], [6.141, 8.151, 12.888], [7.563, 11.931, 9.279], [8.397, 7.092, 7.743], [11.402, 9.424, 2.138], [10.971, 12.21, 10.334], [7.268, 5.512, 10.797], [13.299, 10.487, 13.11], [4.154, 11.559, 8.447], [5.082, 4.732, 7.973], [5.842, 5.083, 1.497], [3.85, 5.872, 11.405], [13.299, 6.878, 0.408], [7.024, 9.753, 6.168], [1.341, 8.756, 2.622], [12.133, 5.738, 8.292], [0.197, 0.223, 0.094], [11.423, 1.851, 11.818], [9.325, 1.103, 8.131], [2.378, 5.189, 2.344], [8.056, 0.681, 11.62], [1.907, 6.525, 8.525], [9.625, 6.545, 1.392], [1.138, 13.269, 5.797], [6.715, 6.372, 4.928], [3.279, 6.519, 5.577], [5.746, 0.91, 7.788], [9.89, 7.866, 4.908], [13.502, 8.414, 6.356], [7.49, 11.638, 0.376], [9.587, 8.514, 10.581], [5.284, 11.352, 11.639], [5.501, 8.385, 9.22], [0.615, 11.827, 8.971], [11.306, 5.501, 11.832], [12.505, 12.604, 3.144], [8.622, 3.565, 3.431], [5.714, 11.836, 3.655], [9.95, 0.471, 1.135], [11.758, 3.554, 1.437], [7.255, 8.666, 2.577], [8.56, 3.667, 13.352], [9.358, 11.353, 3.924], [0.727, 3.816, 12.608], [0.884, 2.088, 3.226], [2.313, 1.032, 11.0], [11.419, 12.009, 6.624], [6.39, 1.412, 1.101], [5.326, 2.988, 10.774], [2.369, 9.484, 10.909], [4.191, 10.034, 1.38], [11.577, 1.714, 5.186], [13.157, 8.729, 9.742], [12.619, 6.1, 3.786], [2.396, 12.401, 2.643], [3.346, 2.175, 0.694], [2.151, 3.181, 6.314]]}}, "run_times": ["melt and quench on a learned NEP in LAMMPS, and an anneal on PET-MAD-S 1.6, 6 runs (100 atoms): 1,227 to 1,414 s each on 4 vCPUs (AMD EPYC).", "r²SCAN+rVV10 relaxation in VASP, 6 runs (100 atoms): 282 to 1,413 s each on 16 vCPUs (AMD EPYC).", "r²SCAN response to a field in VASP, 4 runs (100 atoms): 868 to 2,356 s each on 16 vCPUs (AMD EPYC, Intel Xeon).", "r²SCAN+rVV10 force constants in VASP, 4 runs (100 atoms): 428 to 745 s each on 16 vCPUs (AMD EPYC).", "r²SCAN+rVV10 elastic constants in VASP, 6 runs (100 atoms): 608 to 1,185 s each on 16 vCPUs (AMD EPYC).", "HSE06 levels in VASP, 4 runs (100 atoms): 107 to 184 s each on 16 vCPUs (AMD EPYC).", "r²SCAN optical spectrum in VASP, 4 runs (100 atoms): 365 to 634 s each on 16 vCPUs (AMD EPYC, Intel Xeon)."]}